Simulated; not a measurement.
{"formula": "PaAt4", "space_group": "C2/m", "property": "band gap", "method": {"name": "HSE06, without phonons or spin–orbit coupling", "program": "dft", "known_error": "We have no test on such magnets, and in our tests on four magnetic dioxides of actinides HSE06 missed the measured gap by 0.3 eV on average."}, "notes": ["Whether the gap is direct is judged in the zone of the magnetic cell, which is twice as large as the crystal's primitive cell and folds its bands.", "Spin–orbit coupling, which is left out, splits a partly filled f shell, and may change this gap markedly.", "The remaining notes are on the crystal's structure and ground state.", "Nearly all the compounds of At from which the hull is built are copies of like elements' compounds, so a missing competing phase is likelier than usual.", "Few compounds of Pa have been made, so a missing competing phase is likelier than usual.", "Spin–orbit coupling, left out unless a result names it, is strong in At. In our r²SCAN tests it raised four astatides' formation energies by 0.2 eV per At atom, lowered KAtF₄'s by as much, and narrowed the astatides' gaps by up to 0.9 eV.", "A partly filled 5f shell has several states in r²SCAN, and a calculation can end in one that is up to 0.1 eV per atom above the lowest, with another gap and another ranking of the magnetic orders.", "r²SCAN+rVV10 can choose the wrong magnetic order, or give one to a crystal that really has none."], "caution": "The crystal's structure or ground state is in some doubt; see the notes after the results.", "values": {"band_gap_eV": 2.6, "gap_type": "direct", "least_direct_gap_eV": 2.6, "band_gap_with_spin_orbit_eV": null}, "structure": {"cell": {"a": 12.179, "b": 9.857, "c": 7.907, "beta": 94.89}, "sites": [["Pa", "4i", 0.1968, 0, 0.4421], ["At", "4i", 0.0574, 0, 0.7642], ["At", "4i", 0.3326, 0, 0.1406], ["At", "8j", 0.131, 0.3093, 0.3349]], "relaxed_in": "r²SCAN+rVV10", "starting_structure": "a guess, made by putting other elements into another crystal's structure, with its cell estimated from like compounds, by learned potentials and a fit to DFT's volumes"}, "ground_state": {"method": "r²SCAN+rVV10", "program": "dft", "energy_above_hull_meV_per_atom": 5, "band_gap_eV": 0.81, "band_gap_with_spin_orbit_eV": 0.6, "magnetic_order": "antiferromagnetic", "kind_of_order_is_decided_in_this_method": false}, "notes_on_the_results": {"notes": ["HSE06 with spin–orbit coupling isn't set up here for magnets. The change that the coupling makes in r²SCAN+rVV10 would leave a gap of 2.39 eV, but what it does to this partly filled shell there needn't hold in HSE06.", "The remaining notes are on the crystal's structure and ground state.", "The crystal lies 5 meV per atom above another structure of this formula, one built by analogy with a form of ThI₄, in space group P2_1/c.", "The ground state's moments on protactinium are the spins alone, without the orbital moments that spin–orbit coupling brings. The real moments on protactinium, and their order, may be quite different, or they may vanish.", "The magnetic order is undecided, since the lowest states are too close to rank with confidence.", "The gap depends on the order: in r²SCAN+rVV10 and on the same k-points, another state, with a net moment of 1.0 μB per formula unit, has a gap that is 0.07 eV narrower.", "The ground state's band edges weren't searched for again with spin–orbit coupling, so its gap with that may be too wide."]}, "run_times": {"this_property": ["HSE06 single point with band energies, 2 runs (20 atoms, 6 k-points, bands at 6 k-points, spin-polarised): 22 to 42 min each on 32 vCPUs (Intel Xeon).", "PBEsol+U single point, 2 runs (20 atoms, 4 k-points, spin-polarised): 50 s to 21 min each on 4 vCPUs (Intel Xeon).", "PBEsol+U search for the lowest filling of the orbitals (20 atoms, 4 k-points, spin-polarised, light settings): 6.4 min on 16 vCPUs (Intel Xeon).", "Together these used 37 vCPU-hours."]}}